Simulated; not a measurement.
{"title": "H₂O breaking the Si–N back bond (to *N) of (*N)₂(*NH)Si(OH), on β-Si₃N₄(0001) with 6.0 NH₂ and 6.0 NH per nm²", "sort": "cleavage of a back bond", "process": "chemical etching, by neutral molecules or atoms in a vacuum, with no ions, light or solvent", "equation": "(*N)₂(*NH)Si(OH) + H₂O(g) → (*N)(*NH)Si(OH)₂ + *NH", "notation": "A star marks an atom that is bound to the rest of the solid, a dot a dangling bond, and (g) one molecule or atom in the gas.", "surface": "β-Si₃N₄(0001) with 6.0 NH₂ and 6.0 NH per nm². On the reacting Si atom, OH took the place of NH₂.", "molecules": ["H₂O, water"], "series": [{"series": "A molecule breaks one of a surface atom's bonds (the proton's relay: none; the surface: β-Si₃N₄(0001) with 6.0 NH₂ and 6.0 NH per nm²; the site: 1; the bond: to *N (a back bond); the atom's end groups: (OH); the atom's bonds to the solid: 3)", "what_changes": "the etchant", "here": "H₂O"}, {"series": "A molecule breaks one of a surface atom's bonds (the etchant: H₂O; the surface: β-Si₃N₄(0001) with 6.0 NH₂ and 6.0 NH per nm²; the site: 1; the bond: to *N (a back bond); the atom's end groups: (OH); the atom's bonds to the solid: 3)", "what_changes": "the proton's relay", "here": "none"}, {"series": "A molecule breaks one of a surface atom's bonds (the etchant: H₂O; the proton's relay: none; the surface: β-Si₃N₄(0001) with 6.0 NH₂ and 6.0 NH per nm²; the site: 1; the atom's end groups: (OH); the atom's bonds to the solid: 3; the kind of bond: one to the solid)", "what_changes": "the bond", "here": "to *N (a back bond)"}, {"series": "A molecule breaks one of a surface atom's bonds (the etchant: H₂O; the proton's relay: none; the surface: β-Si₃N₄(0001) with 6.0 NH₂ and 6.0 NH per nm²; the site: 1; the bond: to *N (a back bond); the atom's bonds to the solid: 3)", "what_changes": "the atom's end groups", "here": "(OH)"}, {"series": "A molecule breaks one of a surface atom's bonds (the etchant: H₂O; the proton's relay: none; the atom's end groups: (OH); the atom's bonds to the solid: 3; the kind of bond: one to the solid)", "what_changes": "the surface and its site, and where an atom has unlike bonds the one that breaks", "here": "β-Si₃N₄(0001) with 6.0 NH₂ and 6.0 NH per nm²; site 1; (*N)₂(*NH)Si(OH); bond to *N (a back bond)"}, {"series": "A molecule breaks one of a surface atom's bonds (the etchant: H₂O; the proton's relay: none; the surface: β-Si₃N₄(0001) with 6.0 NH₂ and 6.0 NH per nm²; the site: 1; the atom's end groups at first: (OH); the kind of bond: one to the solid; the earlier steps' gas: H₂O)", "what_changes": "the number of earlier steps on that atom, and where an atom has unlike bonds the one that breaks", "here": "0, (*N)₂(*NH)Si(OH), bond to *N (a back bond)"}], "method": {"slab": "The slab was cut from the bulk crystal, with five atomic planes. Its lowest layers are held at the bulk's places, and their cut bonds are capped with H. Its top was annealed with the learned potential PET-MAD-S 1.6, and r²SCAN+rVV10 then chose among several forms. For this record DFT relaxed all but the 60 held atoms of the slab's 158 (Si₄₅N₆₈H₄₄O), in a periodic cell of 13.16 by 13.16 Å at 120° (1.50 nm²) that is 25 Å high. The cell's sides and the held atoms' places were set beforehand, with our DFT code, another plane-wave PAW code.", "dft": "Plane-wave PAW DFT in VASP 6.6.1, with a cutoff of 500 eV, the Γ point alone, Gaussian smearing of 0.01 eV and a dipole correction. Each gas is one molecule in a box, at the same cutoff. The PAW datasets are VASP's H_GW, N_GW_new, O_GW_new and Si, whose projectors are applied in real space on slabs. Structures were converged on r²SCAN+rVV10's own forces, to 0.03 eV/Å unless a doubt says otherwise, by our optimiser, in which a learned potential only chooses the next point. Each energy is then a single point from a fresh start, with its total moment held at a whole number. Where a closed shell on a slab had orbitals that polarise easily, or a narrow gap, a start with opposed moments was tried too, and a triplet if that won, if the gap was narrow or, in r²SCAN+rVV10, if one atom had filled and empty levels close together. A molecule with a small gap was tried at other total moments. Other methods began from r²SCAN+rVV10's moments, and on a slab kept an open shell's total. The lowest state is given, and that search can miss a lower one. The values in HSE06-D3(BJ), rev-vdW-DF2 and RPBE are such single points on r²SCAN+rVV10's structures, and not those methods' own minima or saddles. RPBE has no dispersion term, so can put a state that dispersion binds, as it does a large adsorbed molecule, far too high. Short launches in RPBE start each run, seed its spins, and print the charges of r²SCAN+rVV10's orbitals, which they then hold still. Their energies and forces, of which VASP can warn, aren't used. HSE06's exact exchange is on VASP's coarser grid (PRECFOCK = Fast), which by an estimate puts about 1% of such cases off by 0.02 to 0.05 eV, or over 10% of a small value.", "search": "Paths were searched with the potential PET-MAD (PET-MAD-S 1.6, learned from r²SCAN without spin), with D3(BJ) added. From 2 choices of reacting atoms it relaxed 168 poses with the bonds half made, tried to climb from 21 of them to saddles, and drove the bonds from 16 other starts, and found 33 paths, repeats included. 5 of the lowest paths were then tried in DFT. The record gives one that runs downhill from the gas if there is one, and otherwise the lowest, preferring those without side reactions. Each saddle has a negative curvature in DFT, and was followed down on both sides. A lower path, or another reaction altogether, may exist. Any barrier between the gas and the path's start wasn't searched for in DFT. Beside those counts, a second search from 28 new starts, with another learned potential, offered DFT two further paths. The lowest product was also sought by a second search, from new starts.", "clusters": "A value “on a cluster” is the slab's in HSE06-D3(BJ), plus the named method's less HSE06-D3(BJ)'s on H13N3O2Si3, which is cut from each structure around the reacting atoms, with H on its 9 cut bonds. A gas is its own cluster. Those runs are PySCF's, all-electron and scalar-relativistic (X2C), with density fitting and no counterpoise correction. The functionals are in x2c-TZVPPall with added diffuse functions, and the VV10 and rVV10 terms are evaluated on densities that were converged without them. CCSD(T) is on restricted Hartree–Fock orbitals in x2c-TZVPPall, with a frozen core, and without the empty natural orbitals that MP2 and HSE06 hardly fill. MP2 adds those orbitals and the step to x2c-QZVPPall with diffuse functions, without extrapolating. Whatever the cluster leaves out, such as most of a molecule's binding by dispersion, stays the hybrid's. As a test of the cut, the change from r²SCAN+rVV10 to HSE06-D3(BJ) in the barrier differs by 0.03 eV between cluster and slab, or 1% of that value. In six steps of deposition, ωB97M-V's values on a cluster lay a mean 0.07 eV (6%) from its values on the whole slab in our DFT code, mostly binding more, and 0.19 eV (25%) for one adsorption.", "zero_point_terms": "They are harmonic, from the vibrations of 12 atoms at and around the reacting bonds, with all the others held. DFT's are from central differences of 0.03 Å, which soften the turning of an X–H, so that a free H₂'s or HF's reads up to about 200i cm⁻¹. "}, "known_errors": ["Where 17 saddles from the same search were set against experiments, mostly for small molecules on silicon and metals, r²SCAN+rVV10's energy from the gas was off by 0.38 eV on average (70% of their mean size), and too low in 16. Against seven measured activation energies of eliminations from silanes, halodisilanes and germanes in the gas, r²SCAN+rVV10 with zero-point terms was off by 0.18 eV on average (8%), and missed our mark on the changes between like reactions (0.28 eV off, or about 100% of their mean size). On those molecules ωB97M-V (7%) and CCSD(T) (5%) met our marks. The highest step of one atom's removal didn't predict the measured activation energies of eight whole etches of Si and SiO₂, and missed our mark. Three of those, all by halogens or their atoms, had a stage for which no path to a stable product was found, and the other five were off by 0.8 eV on average (about 80%). These checks, and any counts of repeated searches, are from calculations in our DFT code, another code. The quickest 26 of 28 steps that were searched afresh in both codes had the same sort of outcome, though in one a search found only a part of the path. Their r²SCAN+rVV10 barriers and other energies differed by a mean 0.018 eV (under 2%), and by at most 0.05 eV but for two reaction energies (0.13 and 0.28 eV), whose searches probably found different products. The other 2 weren't compared.", "In a random 44 steps with a whole barrier, a harder search from another seed moved that by a mean 0.04 eV (3%), and lowered no highest saddle by over 0.05 eV, but in two it found only a barrier 0.3 or 0.5 eV (5 or 48%) higher. Of eight with a partial or stray path, it lowered one by 1.05 eV (75% of those barriers' mean). Of 11 with no barrier, it gave a saddle in one. ", "Energies are electronic ones, extrapolated to no smearing, with no zero-point, thermal or entropy terms and no spin–orbit coupling. They hold for this slab and coverage, and the slab's size wasn't varied for this case."], "doubts": ["The crystal's own narrow channels run straight through the slab, to its held back.", "Some of these results are doubtful; see the notes after them."], "reacting_bonds": {"mechanism_searched": "The reacting Si atom gains OH, and the N atom from which it parts gains H.", "site_and_mechanism": "directly", "bonds_to_form": ["Si85–O159", "N94–H160"], "bonds_to_break": ["O159–H160", "Si85–N94"]}, "outcome": "Two saddles were found on the path.", "values": [{"quantity": "barrier", "definition": "The energy of saddle 2 less that of the adsorbed complex. It's the path's largest rise from a minimum to a later saddle. The path itself starts 0.05 eV above the latter, and no barrier between those two was calculated.", "eV": {"r²SCAN+rVV10": 2.15, "CCSD(T) on a cluster": 2.27, "HSE06-D3(BJ)": 2.25, "rev-vdW-DF2": 2.09, "RPBE": 2.45, "ωB97M-V on a cluster": 2.21}, "agreement": "The slab's 3 methods with dispersion span 0.16 eV, or 7% of r²SCAN+rVV10's value.", "zero_point_term_to_add_eV": {"r²SCAN+rVV10": 0.03}}, {"quantity": "saddle's energy from the gas", "definition": "The energy of saddle 2 less that of the reactants apart. It's negative where the saddle lies below the gas's level.", "eV": {"r²SCAN+rVV10": 1.59, "CCSD(T) on a cluster": 1.75, "HSE06-D3(BJ)": 1.72, "rev-vdW-DF2": 1.56, "RPBE": 2.2, "ωB97M-V on a cluster": 1.68}, "agreement": "The slab's 3 methods with dispersion agree on the sign, and span 0.16 eV, or 10% of r²SCAN+rVV10's value. RPBE, without dispersion, has the same sign as r²SCAN+rVV10.", "zero_point_term_to_add_eV": {"r²SCAN+rVV10": 0.11}}, {"quantity": "reverse barrier", "definition": "The energy of saddle 2 less that of the path's end. It's the largest such rise on the way back from the path's end.", "eV": {"r²SCAN+rVV10": 0.71, "CCSD(T) on a cluster": 0.74, "HSE06-D3(BJ)": 0.72, "rev-vdW-DF2": 0.53, "RPBE": 0.41, "ωB97M-V on a cluster": 0.73}, "agreement": "The slab's 3 methods with dispersion span 0.19 eV, or 27% of r²SCAN+rVV10's value.", "zero_point_term_to_add_eV": {"r²SCAN+rVV10": 0.0}}, {"quantity": "adsorption energy", "definition": "The energy of the adsorbed complex less that of the reactants apart. It's negative where the gas binds, before it reacts. Only places near the reacting sites were searched.", "eV": {"r²SCAN+rVV10": -0.56, "CCSD(T) on a cluster": -0.52, "HSE06-D3(BJ)": -0.53, "rev-vdW-DF2": -0.53, "RPBE": -0.25, "ωB97M-V on a cluster": -0.53}, "agreement": "The slab's 3 methods with dispersion agree on the sign, and span 0.03 eV, or 5% of r²SCAN+rVV10's value. RPBE, without dispersion, has the same sign as r²SCAN+rVV10.", "zero_point_term_to_add_eV": {"r²SCAN+rVV10": 0.08}}, {"quantity": "reaction energy", "definition": "The energy of the path's end less that of the reactants apart. It's negative where the step releases energy. The product is the minimum in which this path ends, and may not be the lowest.", "eV": {"r²SCAN+rVV10": 0.88, "CCSD(T) on a cluster": 1.02, "HSE06-D3(BJ)": 1.0, "rev-vdW-DF2": 1.03, "RPBE": 1.79, "ωB97M-V on a cluster": 0.96}, "agreement": "The slab's 3 methods with dispersion agree on the sign, and span 0.15 eV, or 17% of r²SCAN+rVV10's value. RPBE, without dispersion, has the same sign as r²SCAN+rVV10.", "zero_point_term_to_add_eV": {"r²SCAN+rVV10": 0.12}}, {"quantity": "reaction energy to the lowest product found", "definition": "The same equation's energy, to the lowest product of a separate search over sites and conformers, which a learned potential proposed and DFT relaxed. No path to that product was calculated. This case's series take this value. Its route or site: directly. In it N79 is bonded to H160, Si43 and Si67; Si85 is bonded to O159, O157, N99 and N94; O159 is bonded to H161 and Si85; H160 is bonded to N79.", "eV": {"r²SCAN+rVV10": 0.03, "HSE06-D3(BJ)": 0.19, "rev-vdW-DF2": 0.14, "RPBE": 0.53}, "agreement": "The slab's 3 methods with dispersion agree on the sign, and span 0.16 eV."}], "rate_constants": {"about": "log₁₀ of rates in s⁻¹ over one saddle at one site, by harmonic transition-state theory. Each takes its method's energies, and r²SCAN+rVV10's quantum vibrations of the atoms that the zero-point terms cover, with those under 50 cm⁻¹ raised to that. The spread is that of the methods with dispersion. It isn't the whole error, since tunnelling, other paths, anharmonic motion and the other atoms' entropy are left out. None is given where a barrier is too low for the theory, or from a molecule that the method binds by under 3kT. They haven't been checked against measurements, and aren't rates of growth or etching.", "tables": [{"of": "From the gas over saddle 2. It's for a free site and an ideal gas at 1 Torr, and holds while adsorbed molecules mostly desorb again. None is given where they would mostly fill the site.", "rates": [{"celsius": 25, "log10_per_second": {"r²SCAN+rVV10": -26.8, "CCSD(T) on a cluster": -29.6, "HSE06-D3(BJ)": -29.0, "rev-vdW-DF2": -26.3, "RPBE": -37.2, "ωB97M-V on a cluster": -28.4}, "spread_in_decades": 3.3}, {"celsius": 250, "log10_per_second": {"r²SCAN+rVV10": -14.7, "CCSD(T) on a cluster": -16.3, "HSE06-D3(BJ)": -16.0, "rev-vdW-DF2": -14.5, "RPBE": -20.6, "ωB97M-V on a cluster": -15.6}, "spread_in_decades": 1.8}, {"celsius": 600, "log10_per_second": {"r²SCAN+rVV10": -8.2, "CCSD(T) on a cluster": -9.1, "HSE06-D3(BJ)": -8.9, "rev-vdW-DF2": -8.0, "RPBE": -11.7, "ωB97M-V on a cluster": -8.7}, "spread_in_decades": 1.1}]}, {"of": "From the adsorbed complex over saddle 2. The molecule can desorb instead, so this doesn't rank gases by how readily they react.", "rates": [{"celsius": 25, "log10_per_second": {"r²SCAN+rVV10": -25.4, "CCSD(T) on a cluster": -27.4, "HSE06-D3(BJ)": -27.0, "rev-vdW-DF2": -24.4, "RPBE": -30.6, "ωB97M-V on a cluster": -26.5}, "spread_in_decades": 3.0}, {"celsius": 250, "log10_per_second": {"r²SCAN+rVV10": -9.8, "CCSD(T) on a cluster": -10.9, "HSE06-D3(BJ)": -10.7, "rev-vdW-DF2": -9.2, "RPBE": -12.7, "ωB97M-V on a cluster": -10.4}, "spread_in_decades": 1.7}, {"celsius": 600, "log10_per_second": {"r²SCAN+rVV10": -1.5, "CCSD(T) on a cluster": -2.2, "HSE06-D3(BJ)": -2.0, "rev-vdW-DF2": -1.1, "RPBE": null, "ωB97M-V on a cluster": -1.8}, "spread_in_decades": 1.1}]}, {"of": "Backwards from the path's end over saddle 2.", "rates": [{"celsius": 25, "log10_per_second": {"r²SCAN+rVV10": 0.4, "CCSD(T) on a cluster": -0.1, "HSE06-D3(BJ)": 0.2, "rev-vdW-DF2": 3.5, "RPBE": 5.4, "ωB97M-V on a cluster": 0.1}, "spread_in_decades": 3.6}, {"celsius": 250, "log10_per_second": {"r²SCAN+rVV10": 5.5, "CCSD(T) on a cluster": 5.2, "HSE06-D3(BJ)": 5.4, "rev-vdW-DF2": 7.3, "RPBE": 8.3, "ωB97M-V on a cluster": 5.3}, "spread_in_decades": 2.1}, {"celsius": 600, "log10_per_second": {"r²SCAN+rVV10": 8.2, "CCSD(T) on a cluster": 8.1, "HSE06-D3(BJ)": 8.2, "rev-vdW-DF2": 9.3, "RPBE": 9.9, "ωB97M-V on a cluster": 8.1}, "spread_in_decades": 1.2}]}]}, "notes": ["The first search's path had its top at +1.59 eV from the reactants apart in r²SCAN+rVV10, and a saddle at which none of the step's bonds was clearly changing. So the search was repeated from another seed. That gave a path whose saddles and end reach +1.58 eV, and whose end, which may be no minimum or may have reacted further, lies at +0.88 eV. It was less sound or not clearly better, so this record gives the first. The first's end lies at +0.88 eV."], "states": {"about": "All of these are r²SCAN+rVV10's, unless a key names another method. An atom's number is its place in the cell, and a bonded neighbour is any atom within about 1.3 times the sum of the covalent radii, which at a saddle can be a mere contact. Energies count from the surface before the step, with any arriving gas far away. An imaginary wavenumber is from DFT's curvature along a direction that the optimiser's model gave, so its size is roughly a lower limit. Stiff vibrations are the harmonic ones above 1300 cm⁻¹, of the atoms around the reacting bonds alone. A slab's gap and edges are those of the whole thin slab at its k-points, surface states and underside included, so they aren't the material's own. Where a molecule has no bound empty level, its LUMO is a state of its box. The dipole is the whole cell's, and is positive where its positive end is on top. Bader's charges are from VASP's smooth valence density, in basins that critic2 found, and in tests lay up to 0.23 e from those of our DFT code (about 6% of Si's, and 10% of H's). ", "in_order": [{"state": "the surface before the step", "is": "a minimum", "lengths_Å": {"Si85–N94": 1.72}, "stiff_vibrations_per_cm": [3390, 3432], "bonded_neighbours_Å": {"Si85": "O157 1.64, N99 1.71, N94 1.72, N79 1.74", "N94": "Si85 1.72, Si88 1.72, Si91 1.73"}, "bader_charges_e": {"Si85": 3.13, "N94": -2.32}, "gap_eV": {"r²SCAN+rVV10": 3.91, "HSE06-D3(BJ)": 4.39}, "band_edges_from_the_vacuum_eV": {"r²SCAN+rVV10": {"highest_filled": -4.49, "lowest_empty": -0.58}, "HSE06-D3(BJ)": {"highest_filled": -5.08, "lowest_empty": -0.69}}, "dipole_e_Å": 0.55}, {"state": "the arriving gas", "is": "a molecule of H₂O", "lengths_Å": {"O159–H160": 0.96}, "stiff_vibrations_per_cm": [1629, 3778, 3882], "bonded_neighbours_Å": {"O159": "H160 0.96, H161 0.96", "H160": "O159 0.96"}, "bader_charges_e": {"O159": -1.25, "H160": 0.62}, "homo_lumo_gap_eV": {"r²SCAN+rVV10": 7.19, "HSE06-D3(BJ)": 7.95}}, {"state": "the adsorbed complex", "is": "a minimum off the path, the lowest that was found with the gas whole, which may lie at another site", "energy_eV": -0.56, "lengths_Å": {"O159–H160": 0.98, "H160–O157": 1.85, "O159–H143": 2.28}, "stiff_vibrations_per_cm": [1652, 3339, 3363, 3517, 3838], "bonded_neighbours_Å": {"H143": "N139 1.02", "O157": "H158 0.99, Si85 1.66", "O159": "H161 0.96, H160 0.98", "H160": "O159 0.98"}, "bader_charges_e": {"H143": 0.47, "O157": -1.51, "O159": -1.29, "H160": 0.66, "sum over the atoms from the gas": -0.02}, "gap_eV": {"r²SCAN+rVV10": 3.85, "HSE06-D3(BJ)": 4.28}, "dipole_e_Å": 0.62}, {"state": "the path's start", "is": "a minimum", "energy_eV": -0.51, "lengths_Å": {"Si85–O159": 3.54, "N94–H160": 2.0, "O159–H160": 0.98, "Si85–N94": 1.73}}, {"state": "saddle 1", "is": "a saddle", "energy_eV": 1.36, "lengths_Å": {"Si85–O159": 2.18, "N94–H160": 1.1, "O159–H160": 1.56, "Si85–N94": 1.84}, "angles_deg": {"H160–O159–Si85": 63, "N94–Si85–O159": 75, "O159–H160–N94": 133, "Si85–N94–H160": 83}, "imaginary_wavenumber_per_cm": 251, "stiff_vibrations_per_cm": [1366, 2337, 3132, 3507, 3827], "bonded_neighbours_Å": {"Si85": "O157 1.65, O159 2.18, N99 1.70, N79 1.82, N94 1.84", "N94": "H160 1.10, Si88 1.79, Si91 1.82, Si85 1.84", "O159": "H161 0.96, Si85 2.18", "H160": "N94 1.10"}, "bader_charges_e": {"Si85": 3.12, "N94": -2.15, "O159": -1.35, "H160": 0.54, "sum over the atoms from the gas": -0.22}, "gap_eV": {"r²SCAN+rVV10": 4.05, "HSE06-D3(BJ)": 4.58}, "dipole_e_Å": 0.31}, {"state": "intermediate 1", "is": "a minimum", "energy_eV": 1.25, "lengths_Å": {"Si85–O159": 1.85, "N94–H160": 1.03, "O159–H160": 2.09, "Si85–N94": 1.87}}, {"state": "saddle 2", "is": "a saddle", "energy_eV": 1.59, "lengths_Å": {"Si85–O159": 1.74, "N94–H160": 1.03, "O159–H160": 3.04, "Si85–N94": 1.96}, "angles_deg": {"H160–O159–Si85": 50, "N94–Si85–O159": 119, "O159–H160–N94": 90, "Si85–N94–H160": 98}, "stiff_vibrations_per_cm": [3381, 3489, 3721, 3793], "bonded_neighbours_Å": {"Si85": "O159 1.74, O157 1.77, N99 1.75, N79 1.80, N94 1.96", "N94": "H160 1.03, Si91 1.84, Si88 1.85, Si85 1.96", "O159": "H161 0.96, Si85 1.74", "H160": "N94 1.03"}, "bader_charges_e": {"Si85": 3.14, "N94": -1.97, "O159": -1.41, "H160": 0.43, "sum over the atoms from the gas": -0.39}, "gap_eV": {"r²SCAN+rVV10": 3.73, "HSE06-D3(BJ)": 4.23}, "dipole_e_Å": 0.69}, {"state": "the path's end", "is": "a minimum", "energy_eV": 0.88, "lengths_Å": {"Si85–O159": 1.63, "N94–H160": 1.01, "O159–H160": 3.7, "Si85–N94": 3.06}, "stiff_vibrations_per_cm": [3409, 3467, 3523, 3817], "bonded_neighbours_Å": {"Si85": "O159 1.63, O157 1.68, N99 1.69, N79 1.73", "N94": "H160 1.01, Si91 1.70, Si88 1.70", "O159": "H161 0.98, Si85 1.63", "H160": "N94 1.01"}, "bader_charges_e": {"Si85": 3.15, "N94": -2.02, "O159": -1.52, "H160": 0.47, "sum over the atoms from the gas": -0.38}, "gap_eV": {"r²SCAN+rVV10": 3.68, "HSE06-D3(BJ)": 4.13}, "dipole_e_Å": 0.76}]}, "structures": {"about": "Positions in Å of the reacting groups and the atoms that hold them, with the vacuum along +z. The minima and saddles are r²SCAN+rVV10's. The slab is periodic in its plane, so two bonded atoms may be printed a cell apart.", "the path's start": "N79 1.95 1.37 11.54; Si85 1.53 2.21 12.99; Si88 3.91 4.03 13.03; Si91 1.13 5.17 13.03; N94 2.19 3.79 13.22; N99 -0.16 2.42 12.93; O157 2.00 1.33 14.31; O159 2.20 3.58 16.19; H160 2.20 3.59 15.21; H161 2.12 2.64 16.37", "saddle 1": "N79 1.92 1.38 11.61; Si85 1.46 2.13 13.22; Si88 3.95 4.04 13.03; Si91 1.11 5.24 13.04; N94 2.20 3.81 13.31; N99 -0.19 2.37 12.93; O157 2.29 1.12 14.22; O159 0.93 2.88 15.19; H160 2.00 3.69 14.39; H161 1.32 2.23 15.79", "saddle 2": "N79 1.89 1.33 11.63; Si85 1.42 1.93 13.27; Si88 3.99 4.02 13.01; Si91 1.10 5.14 13.02; N94 2.21 3.72 13.41; N99 -0.11 2.63 12.80; O157 2.84 1.37 14.18; O159 0.54 1.28 14.62; H160 2.25 3.78 14.43; H161 1.12 0.89 15.28", "the path's end": "N79 1.82 1.20 11.57; Si85 1.04 1.33 13.11; Si88 3.99 4.08 13.06; Si91 1.14 5.26 13.07; N94 2.32 4.09 13.42; N99 -0.09 2.57 12.87; O157 2.17 1.55 14.33; O159 0.06 0.23 13.81; H160 2.07 3.33 14.03; H161 0.37 -0.61 14.21"}, "notes_on_the_results": {"doubts": ["Another proposed path, which might be lower, came to nothing in DFT. The path has a hump, at which no saddle was found.", "At saddle 2 none of the step's own bonds is clearly forming or breaking: each is either well beyond a bond's length or little changed by the unstable mode, in which H161 moves most. So it's either a very loose saddle or that of another motion on the way, such as a group's turning. Values that rest on it are this path's, and a better path may lie lower."]}, "run_times": ["relaxations with the learned potential PET-MAD and D3(BJ) (158 atoms): 111 s on 8 vCPUs (AMD EPYC).", "search for the lowest product with the learned potential PET-MAD and D3(BJ) (161 atoms): 747 s on 16 vCPUs (AMD EPYC).", "search for the step's paths with the learned potential PET-MAD and D3(BJ), 2 runs (161 atoms): 5,934 to 7,037 s each on 16 vCPUs (AMD EPYC, Intel Xeon).", "starts for a second search with the learned potential PET-MAD and D3(BJ), 2 runs (161 atoms): 326 to 536 s each on 8 vCPUs (AMD EPYC, Intel Xeon).", "searches for saddles and their ends with a learned potential, and not DFT, 2 runs (161 atoms): 80 to 139 s each on one shared H100.", "single points on a second search's paths with the learned potential PET-MAD and D3(BJ), 2 runs (161 atoms): 117 to 162 s each on 4 vCPUs (AMD EPYC).", "first guesses at the step's saddles with the learned potential PET-MAD and D3(BJ) (161 atoms): 369 s on 16 vCPUs (Intel Xeon).", "relaxations with a learned potential, and not DFT (161 atoms): 69 s on one shared H100.", "checks of the proposed structures with the learned potential PET-MAD and D3(BJ) (161 atoms): 48 s on 8 vCPUs (Intel Xeon).", "single points of a molecule or a capped cluster in HSE06-D3(BJ), ωB97M-V, r²SCAN+rVV10, in a triple-zeta basis, in PySCF, 6 runs (3 to 21 atoms): 12 to 178 s each on 8 vCPUs (AMD EPYC, Intel Xeon).", "CCSD(T) of a molecule or a capped cluster in a triple-zeta basis, with MP2 in a quadruple-zeta one, in PySCF, 5 runs (18 to 21 atoms): 212 to 558 s each on 16 vCPUs (AMD EPYC, Intel Xeon).", "CCSD(T) of a molecule or a capped cluster in a triple-zeta basis, with MP2 in a quadruple-zeta one, in PySCF (3 atoms): 6 s on 8 vCPUs (AMD EPYC)."]}